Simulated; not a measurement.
{"formula": "Hf3Fe8Al", "space_group": "R3m", "property": "plasma frequency and Fermi velocity", "method": {"name": "r²SCAN", "program": "The DFT code and BoltzTraP2 26.3.1", "known_error": "In our tests on 28 metals, its plasma frequencies missed the measured ones by 13% in the median and were mostly too high, most of all in the magnets Fe and FeSn, at 1.7 and 2.6 times the measured."}, "notes": ["BoltzTraP2 interpolated the bands from 132 irreducible k-points. The sums over the Fermi surface are at 300 K, without spin–orbit coupling. The plasma frequency is Drude's, unscreened. All electrons are taken to have one mean free path λ, which isn't calculated. Correlations that make electrons heavier are left out.", "These are the figures of the magnetic order that is given, and can change much with that order.", "The remaining notes are on the crystal's structure and ground state.", "r²SCAN puts the magnetic metals Cr, Fe and Co too low in energy beside many of their compounds, so one that has been made can seem unstable, most of all where that element is among its competing phases.", "r²SCAN can give a metal moments that are too large, or that the real one lacks, and can choose the wrong order."], "values": {"plasma_frequency_eV": 2.75, "rms_fermi_velocity_1e5_m_per_s": 3.29, "resistivity_times_mean_free_path_1e-16_ohm_m2": 23.8, "lowest_plasma_frequency_eV": 2.73, "highest_plasma_frequency_eV": 2.77, "resistivity_times_mean_free_path_along_best_axis_1e-16_ohm_m2": 22.9, "resistivity_times_mean_free_path_along_worst_axis_1e-16_ohm_m2": 25.7, "spin_polarisation_of_current_percent": 37}, "structure": {"cell": {"a": 4.914, "c": 24.053}, "sites": [["Hf", "3a", 0, 0, 0], ["Hf", "3a", 0, 0, 0.1271], ["Hf", "3a", 0, 0, 0.5055], ["Fe", "3a", 0, 0, 0.3143], ["Fe", "3a", 0, 0, 0.8147], ["Fe", "9b", 0.167, 0.833, 0.3974], ["Fe", "9b", 0.1674, 0.8326, 0.8988], ["Al", "3a", 0, 0, 0.6287]], "relaxed_in": "r²SCAN", "starting_structure": "a calculated one, made by putting other elements into a structure from the Materials Project or the Crystallography Open Database and relaxing it with the learned potential PET-OMat"}, "ground_state": {"method": "r²SCAN", "program": "dft", "energy_above_hull_meV_per_atom": 18, "magnetic_order": "ferrimagnetic"}, "notes_on_the_results": {"notes": ["The plasma frequency is 2.77 eV in the ab plane and 2.73 along c, with a root mean square of 2.75.", "The resistivity times λ is 22.9 × 10⁻¹⁶ Ω m² in the ab plane and 25.7 along c, with a harmonic mean of 23.8.", "The mean plasma frequency is 2.28 eV for the majority spin and 1.55 eV for the minority spin, which add in squares. In these sums the two spins have 0.22 and 0.16 states per eV and atom, with root-mean-square velocities of 3.57 and 2.85 × 10⁵ m/s. With one relaxation time, the current's spin polarisation is 37%, in favour of the majority spin."]}, "run_times": {"this_property": ["r²SCAN single point with band energies, 3 runs (12 atoms, 512 k-points, spin-polarised): from 31 s (bands at 58 k-points) to 83 s (bands at 320 k-points) on 16 vCPUs (AMD EPYC), summing to 2.7 min.", "BoltzTraP2, band interpolation and Boltzmann transport, 2 runs (12 atoms, 15 bands): 4 s (58 irreducible k-points) and 5 s (132 irreducible k-points) on 4 vCPUs (AMD EPYC).", "Together these used 43 vCPU-minutes."]}}